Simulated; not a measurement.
{"formula": "Co3ZnIn2", "space_group": "P4/mmm", "property": "altermagnetism and spin splitting", "method": {"name": "r²SCAN", "program": "dft", "known_error": "Its classing of a given order agreed with a second analysis for all 137 antiferromagnets in our tests, so it is as sure as the calculated order and structure."}, "notes": ["The remaining notes are on the crystal's structure and ground state.", "r²SCAN puts the magnetic metals Cr, Fe and Co too low in energy beside many of their compounds, so one that has been made can seem unstable, most of all where that element is among its competing phases.", "r²SCAN can give a metal moments that are too large, or that the real one lacks, and can choose the wrong order."], "caution": "The crystal's structure or ground state is in some doubt; see the notes after the results.", "values": {"is_altermagnet": false, "largest_spin_moment_within_a_sphere_μB": 1.5}, "structure": {"cell": {"a": 3.087, "c": 8.976}, "sites": [["Co", "1a", 0, 0, 0], ["Co", "2g", 0, 0, 0.3512], ["Zn", "1d", 0.5, 0.5, 0.5], ["In", "2h", 0.5, 0.5, 0.1753]], "relaxed_in": "r²SCAN", "starting_structure": "a guess, made by putting other elements into a known structure and scaling its cell"}, "ground_state": {"method": "r²SCAN", "program": "dft", "energy_above_hull_meV_per_atom": 190, "magnetic_order": "antiferromagnetic"}, "notes_on_the_results": {"notes": ["In the calculated order, spins are opposed in all of the Co2–Co2 pairs at 2.67 Å and in half of the Co1–Co1 pairs at 3.09 Å. An element's sites are numbered as they come in the structure. The real crystal's pattern can be another.", "It isn't an altermagnet, since a translation takes one spin's atoms to the other's, which makes the two spins' bands the same at every k-point. None of the orders that were searched is one.", "The remaining notes are on the crystal's structure and ground state.", "In its magnetic order, a distortion strains the crystal by up to 1.9%, which is averaged out in the structure that is given."]}}